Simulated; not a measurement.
{"formula": "In3AsSe3", "space_group": "Cm", "property": "point defect", "of": {"defect": "I on Se's site", "site": ["Se", "2a", 0.1847, 0, 0.0887]}, "method": {"name": "HSE06 supercell at one k-point, with the atoms held where r²SCAN+rVV10 left them after a search in PBEsol, and corrected for its size", "program": "VASP 6.6.1, with our DFT code for the band gap and the permittivities, and pydefect 0.10.1 for the correction", "known_error": "Twenty donors' levels were 0.13 eV from measured ones on average, but the eight deeper than 0.1 eV were 0.3 off and the worst 1.2."}, "notes": ["Only the nearest neighbours are listed, so longer bonds may be left out.", "A shallow level's depth isn't the hybrid's own, since the model takes its mass and permittivity from the study in r²SCAN."], "caution": "Some of these results are doubtful; see the notes after them.", "values": {"host_band_gap_eV": 0.91, "stable_charges": [1, 0], "transition_levels": [{"charges": "+1/0", "above_valence_band_eV": 0.89, "below_conduction_band_eV": 0.01, "kind": "shallow donor"}]}, "structure": {"cell": {"a": 13.842, "b": 4.151, "c": 7.222, "beta": 100.05}, "sites": [["In", "2a", 0, 0, 0], ["In", "2a", 0.2285, 0, 0.7639], ["In", "2a", 0.488, 0, 0.4961], ["As", "2a", 0.4215, 0, 0.8107], ["Se", "2a", 0.1847, 0, 0.0887], ["Se", "2a", 0.6791, 0, 0.5337], ["Se", "2a", 0.9121, 0, 0.2988]], "relaxed_in": "r²SCAN+rVV10", "starting_structure": "a calculated one from the Materials Project"}, "ground_state": {"method": "r²SCAN+rVV10", "program": "our DFT code", "energy_above_hull_meV_per_atom": 18, "magnetic_order": "none"}, "notes_on_the_results": {"notes": ["Charges from +3 to −1 were calculated, in a supercell of 56 atoms whose images lie 11.0 Å apart. There, at one mean-value k-point, away from Γ, VASP relaxed 18 defect structures with PBEsol, and then, with r²SCAN+rVV10, the best at each charge that the defect held. A relaxation stops, often at its first step in the second functional, once it is predicted to gain under 4 meV more in the first or 8 meV in the second, and that gain is counted. One that runs out of steps may have up to 50 meV left. The size correction (after Kumagai and Oba) uses a static permittivity of 10.1 to 16.7 by axis, from our DFT code's perturbation theory with r²SCAN. That functional gives this crystal a direct gap of only 0.50 eV, so the permittivity is a rough one, from a coarse k-mesh that avoids the points of high symmetry. Of three sites it is on the one that is lowest at a charge of +1, by 0.58 and 0.70 eV in PBEsol. Its other charges were started only there, and on another site its levels may differ.", "VASP then ran HSE06 on two of the defect's structures and on the perfect cell, with the atoms held. Those are the states that were stable in r²SCAN or might become so, and the hybrid hasn't tested any other charge. The valence-band top is the perfect cell's highest level, moved by r²SCAN's step from its k-point to the true top, and the gap of 0.9 eV is HSE06's by our DFT code.", "As the Fermi level rises through the gap, the defect's charge goes from +1 to 0. (+1/0) is shallow: no deeper state of its electron was found, and a hydrogen-like model with a calculated band mass of 0.12 free-electron masses binds it by roughly 0.011 eV. No negative state was found to be stable in the gap.", "Counting from the valence-band top, the study from r²SCAN+rVV10's energies, in the same gap, has (+1/0) shallow, about 0.011 eV from the conduction-band bottom by a hydrogen-like model.", "At a charge of +1, it has 2 In at 2.83 Å, where Se had 2 In at 2.52 Å.", "The remaining notes are on the crystal's structure and ground state.", "In r²SCAN+rVV10, a gap as narrow as this crystal's is often half the real one, or less."]}, "run_times": {"this_property": ["Our DFT code, r²SCAN single point, 2 runs (7 atoms): 6 s (48 k-points) and 22 s (200 k-points) on 4 vCPUs (Intel Xeon).", "Our DFT code, r²SCAN single point with band energies, 3 runs (7 atoms): from 18 s (120 k-points, bands at 16 k-points) to 27 s (120 k-points, bands at 194 k-points) on 4 vCPUs, summing to 69 s.", "Our DFT code, HSE06 single point with band energies (7 atoms, 80 k-points, bands at 1 k-point): 2.5 min on 16 vCPUs (AMD EPYC).", "Our DFT code, r²SCAN DFPT permittivity and Born charges with their ground state (7 atoms, 48 k-points): 6.0 min on 4 vCPUs (Intel Xeon Platinum 8488C).", "Our DFT code, r²SCAN DFPT Γ-point phonons with their ground state (7 atoms, 48 k-points): 37 min on 4 vCPUs (Intel Xeon).", "pydefect, finite-size charge corrections, 19 runs: 2 to 3 s each on 4 vCPUs, summing to 39 s.", "Its runs, timed or not, include those on the perfect crystal, and the semilocal search for the defect's structures."]}}